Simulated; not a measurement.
{"formula": "Y3TaO7", "space_group": "C222_1", "property": "a calculation that gave no result", "of": {"calculation": "a search for hops corrected by DFT", "settings": {"ion": "O", "by": "vacancy", "directions": 1}}, "method": {"name": "a search for hops corrected by DFT, for the crystal as relaxed in r²SCAN", "program": "UPET 0.3.1, and the DFT code"}, "notes": ["The remaining notes are on the crystal's structure and ground state.", "In a wide-gap oxide of Ti, V, Nb, Ta, Mo or W, the gap in r²SCAN is typically 0 to 15% below the measured edge of absorption, by our tests."], "caution": "Some of these results are doubtful; see the notes after them.", "structure": {"cell": {"a": 7.505, "b": 10.491, "c": 7.432}, "sites": [["Y", "4a", -0.0324, 0, 0], ["Y", "8c", 0.2328, 0.2675, 0.2579], ["Ta", "4a", 0.4982, 0, 0], ["O", "4b", 0, 0.1396, 0.25], ["O", "4b", 0, 0.433, 0.25], ["O", "4b", 0, 0.8712, 0.25], ["O", "8c", 0.1804, 0.3717, 0.5425], ["O", "8c", 0.2046, 0.3772, 0.9755]], "relaxed_in": "r²SCAN", "starting_structure": "a measured one from the Crystallography Open Database"}, "ground_state": {"method": "r²SCAN", "program": "dft", "energy_above_hull_meV_per_atom": 0, "magnetic_order": "none"}, "notes_on_the_results": {"notes": ["No barrier is given for O by vacancies, since one candidate hop's saddle wasn't reached or wasn't sought, and the learned potential's rough energy halfway along it leaves open that this hop gives a lower path. The search ran in the learned potential PET-MAD, in a supercell of 88 atoms that repeats every 10.6 Å, with the crystal's lattice held. The vacancy is made by removing O²⁻, against a uniform background charge. As the potential relaxes it in this supercell, without DFT, the vacancy can rest in several forms. The lowest turned up only along one of the paths, and is split, with one O between two empty sites, O4 and O4, that lie 5.33 Å apart (that O has 2 Ta at 2.02 to 2.11 Å and 2 Y at 2.34 to 2.61 Å). Another, which is 0.07 eV higher, is split, with one O between two empty sites, O4 and O5, that lie 2.89 Å apart (that O has 1 Ta at 1.86 Å and 2 Y at 2.48 to 2.51 Å). Another, which is 0.18 eV higher, is at O1. Another, which is 0.34 eV higher, is split, with one O between two empty sites, O4 and O5, that lie 3.22 Å apart (that O has 2 Ta at 2.13 Å and 1 Y at 2.29 Å). Another, which is 0.75 eV higher, is split, with one O between two empty sites, O4 and O4, that lie 4.10 Å apart (that O has 2 Ta at 2.08 Å and 2 Y at 2.49 Å). In r²SCAN, the split form on O4/O5 is the lowest, and O1 is as low, the form that turned up along a path is 0.20 eV higher, the split form on O4/O5 is 0.49 eV higher, the split form on O4/O4 is 0.97 eV higher and O2 is 1.82 eV higher. Energies are counted from the vacancy's lowest form, and the potential's values, in the same supercell, are in brackets. Those, and the lengths of the hops, come from structures that the potential relaxed and DFT didn't. The vacancy's hops calculated in r²SCAN are one from the split form on O4/O5 to the split form on O4/O5, in which 2 atoms move together, by 1.85 and 1.48 Å, with its saddle at 0.66 eV (0.64); one from the split form on O4/O5 to the split form on O4/O5, in which 3 atoms move together, by 2.76, 2.04 and 1.70 Å, at 0.69 eV (0.68). The potential's own energies, on structures that it relaxed and DFT didn't, give 0.68 eV in this supercell. Taken as they stand, DFT's give a path along c at 0.69 eV. That figure fails a check, so it may be far off, and doesn't count as a value. In the supercell the potential has 0.69 eV for the saddle that limits its own easiest path, and on the same structures, with no atom moved, a second potential, PET-OMat, has 0.55 eV.", "In hindsight, the atoms don't move in step in the hop whose moves are 2.76, 2.04 and 1.70 Å, though they're said to move together. At the top of its path, at least one of them has under a third of the fastest one's pace, for the length of its move."]}, "run_times": {"this_calculation": ["The learned potential PET-MAD, relaxations and nudged elastic bands for a vacancy's hops (87 atoms, at least 38 paths, minima and saddles relaxed again with 175 atoms): 2.1 h on 16 vCPUs (Intel Xeon).", "The learned potential PET-MAD, finite-difference Hessian to precondition DFT's steps, 8 runs (87 atoms): 2.1 to 2.4 min each on 4 vCPUs (AMD EPYC), summing to 19 min.", "r²SCAN single point, 21 runs (87 atoms, 1 k-point, charged cell): 17 to 21 s each on 4 vCPUs (AMD EPYC), summing to 6.5 min.", "Together these used 35 vCPU-hours."]}}